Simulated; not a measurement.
{"material": "amorphous Al₇₇Hf₂₃ oxide", "family": "amorphous high-κ oxides", "design": {"base": "Al", "second": "Hf", "second_percent": 23, "third": null, "third_percent": 0, "fourth": null, "fourth_percent": 0, "nitrogen": 0}, "nominal_atomic_percent": {"Al": 29.45, "Hf": 8.8, "O": 61.76}, "method": "One cell of this glass, which learned potentials quenched from the melt and DFT then relaxed. One cell's values scatter about the glass's. Springs kept the hot anions from pairing. So fast a quench leaves more disorder than a real glass has, and the composition may really crystallise or unmix. VASP then calculated the cells in r²SCAN+rVV10 at one k-point, without spin. A cell counts as relaxed if no force is over 0.15 eV/Å. A learned potential proposes how the ions follow a strain or a field, and directions in which it slides are pinned. That can leave one cell's modulus a fifth too high. The moduli are Voigt's averages, an upper bound. Neighbours are counted within 1.32 times the cation's usual distance to its three nearest anions, and their means are over the cations. The mean bond length averages each kind of bond's median. The formation energy is from the elements' crystals and molecules, whose runs had their own cutoff and k-meshes, with no correction. The electrons' responses are plain r²SCAN's. The spectrum is of independent electrons on a finer mesh, with the empty bands raised by HSE06's shift. Tauc's line is fitted where α is 30,000 to 200,000 per cm, and no gap is given where it ends well below the cells' lowest transitions. The index is at 633 nm, from ε∞ in a finite field, with that spectrum's dispersion.", "check_against_measurements": {"summary": "Against measurements on dense films and bulk glasses of oxides and oxynitrides, this method's mean error, and its root-mean-square error in a change, were: density 1% low and 5% (45 cases); Young's modulus 18% low and 21% (29 cases); index 1% high and 3% (34 cases); dielectric constant κ 3% low and 37% (76 cases); Tauc gap 13% low and 23% (31 cases, and 1 with no value). Over amorphous materials of all sorts, they were 1% high and 2% for 50 bond lengths, and 1% high and 13% for 53 coordination numbers. No formation energy or thermal conductivity was compared.", "properties": {"density": {"bar": "met", "least_change_taken_as_resolved": "12%"}, "Young's modulus": {"bar": "missed, with an error in a change of 21% (23% among films), against a bar of 11% and 64% for predicting no change", "least_change_taken_as_resolved": "26%"}, "refractive index": {"bar": "missed, with an error in a change of 4.1% among films, against a bar of 3.5% and 19% for predicting no change", "least_change_taken_as_resolved": "7%"}, "dielectric constant κ": {"bar": "missed, with an error in a change of 37% (45% among films), against a bar of 15% and 90% for predicting no change", "least_change_taken_as_resolved": "57%"}, "Tauc gap": {"bar": "missed, with an error in a change of 23%, against a bar of 9% and 39% for predicting no change", "least_change_taken_as_resolved": "26%"}, "mean bond length": {"bar": "missed, with an error in a change of 2.7% among films, against a bar of 2% and 22% for predicting no change", "least_change_taken_as_resolved": "4%"}, "mean coordination number": {"bar": "missed, with an error in a change of 13% (15% among films), against a bar of 10% and 69% for predicting no change", "least_change_taken_as_resolved": "17%"}}}, "atoms_in_the_cell": {"Al": 30, "Hf": 9, "O": 63}, "density_g_per_cm3": 5.013, "youngs_modulus_gpa": 147.761, "mean_coordination": 4.923, "mean_bond_length_angstrom": 1.898, "formation_energy_ev_per_atom": -3.352, "static_dielectric_constant": 11.939, "refractive_index": 1.795, "tauc_gap_ev": 6.053, "bulk_modulus_gpa": 120.649, "shear_modulus_gpa": 57.012, "electronic_dielectric_constant": 3.161, "hse06_gap_between_levels_at_gamma_ev": 5.561, "failures": [], "structure_from_the_learned_potential": {"cubic_cell_side_angstrom": 10.433, "positions_angstrom": {"Al": [[1.918, 10.361, 5.485], [7.379, 6.88, 0.585], [1.814, 1.877, 7.187], [8.157, 1.542, 10.066], [9.564, 3.846, 3.742], [2.961, 7.222, 1.673], [4.252, 8.156, 6.73], [10.032, 5.405, 6.396], [5.844, 6.406, 2.821], [8.971, 4.797, 9.288], [9.426, 0.861, 2.027], [4.964, 8.413, 10.078], [7.172, 2.502, 3.235], [9.295, 8.439, 6.295], [7.758, 8.867, 3.355], [4.037, 1.879, 3.923], [8.28, 6.345, 4.514], [5.262, 4.143, 1.74], [1.874, 4.524, 4.446], [6.824, 6.694, 7.859], [1.136, 5.628, 9.23], [6.247, 4.673, 4.827], [0.494, 2.493, 10.022], [0.514, 9.19, 2.965], [0.462, 6.058, 2.589], [1.877, 4.078, 1.265], [9.929, 7.565, 0.313], [1.89, 7.288, 5.359], [7.69, 9.136, 9.066], [4.114, 5.37, 10.008]], "Hf": [[5.643, 0.814, 0.814], [9.466, 0.978, 7.132], [1.627, 8.925, 8.444], [4.306, 9.242, 3.382], [2.4, 0.448, 1.118], [4.537, 0.373, 8.294], [3.878, 4.776, 7.159], [6.653, 3.259, 8.059], [6.546, 0.54, 5.783]], "O": [[3.934, 7.032, 0.18], [6.172, 5.564, 1.17], [4.114, 0.958, 2.352], [2.6, 0.221, 7.276], [1.757, 5.96, 1.26], [6.054, 9.86, 9.456], [9.162, 9.786, 2.913], [0.79, 0.434, 2.365], [2.46, 8.904, 2.187], [1.857, 2.352, 0.731], [3.403, 0.381, 4.645], [5.005, 9.315, 1.236], [3.704, 4.286, 0.952], [8.34, 5.598, 6.076], [3.024, 3.028, 7.245], [0.809, 4.148, 2.749], [8.005, 8.046, 7.621], [8.608, 8.027, 4.665], [2.474, 7.83, 6.996], [6.53, 6.386, 4.45], [6.394, 7.378, 9.575], [8.572, 3.096, 9.213], [8.502, 8.476, 0.041], [7.682, 3.906, 4.155], [5.197, 4.681, 3.381], [0.74, 7.352, 9.508], [6.152, 2.674, 1.804], [8.949, 2.223, 3.084], [0.607, 4.258, 10.273], [0.047, 7.726, 1.974], [5.376, 9.59, 6.717], [1.479, 9.995, 10.085], [10.283, 5.145, 8.108], [2.563, 5.485, 5.845], [8.396, 10.146, 5.965], [3.831, 8.87, 8.734], [8.496, 0.292, 8.796], [7.896, 2.13, 6.649], [2.99, 3.213, 4.097], [5.661, 4.158, 6.354], [0.142, 7.051, 6.088], [6.269, 9.676, 3.963], [7.479, 5.179, 8.438], [5.178, 6.72, 7.18], [6.405, 1.961, 9.637], [1.673, 6.342, 3.815], [4.343, 7.254, 2.758], [0.536, 1.957, 8.361], [7.637, 0.675, 1.201], [0.193, 4.172, 5.218], [5.868, 1.864, 4.32], [1.141, 9.017, 4.646], [2.783, 5.428, 8.828], [9.74, 1.616, 0.46], [5.498, 1.66, 7.151], [9.307, 5.609, 3.277], [0.029, 9.468, 7.323], [8.947, 6.006, 0.197], [0.78, 1.27, 5.861], [7.173, 7.583, 2.241], [3.91, 0.975, 10.095], [3.7, 8.206, 5.009], [5.075, 4.383, 8.915]]}}, "structure_relaxed_by_dft": {"cubic_cell_side_angstrom": 10.428, "positions_angstrom": {"Al": [[1.917, 10.351, 5.479], [7.375, 6.881, 0.577], [1.815, 1.875, 7.183], [8.161, 1.536, 10.058], [9.558, 3.843, 3.743], [2.962, 7.223, 1.67], [4.239, 8.154, 6.75], [10.02, 5.408, 6.403], [5.843, 6.407, 2.818], [8.97, 4.791, 9.295], [9.432, 0.865, 2.027], [4.952, 8.412, 10.062], [7.172, 2.506, 3.232], [9.284, 8.443, 6.286], [7.756, 8.868, 3.346], [4.037, 1.879, 3.926], [8.278, 6.345, 4.518], [5.26, 4.144, 1.732], [1.863, 4.52, 4.448], [6.825, 6.687, 7.842], [1.135, 5.622, 9.229], [6.241, 4.673, 4.826], [0.514, 2.481, 10.025], [0.52, 9.194, 2.961], [0.461, 6.059, 2.589], [1.879, 4.075, 1.272], [9.929, 7.563, 0.315], [1.887, 7.281, 5.359], [7.677, 9.135, 9.057], [4.112, 5.367, 9.996]], "Hf": [[5.647, 0.817, 0.809], [9.468, 0.986, 7.124], [1.613, 8.911, 8.431], [4.301, 9.237, 3.394], [2.422, 0.438, 1.121], [4.523, 0.391, 8.281], [3.879, 4.768, 7.155], [6.663, 3.258, 8.059], [6.543, 0.536, 5.781]], "O": [[3.928, 7.029, 0.174], [6.167, 5.568, 1.162], [4.125, 0.956, 2.359], [2.593, 0.213, 7.268], [1.756, 5.957, 1.262], [6.046, 9.862, 9.449], [9.163, 9.783, 2.904], [0.797, 0.44, 2.356], [2.451, 8.902, 2.199], [1.868, 2.347, 0.747], [3.402, 0.378, 4.641], [4.955, 9.321, 1.219], [3.699, 4.29, 0.95], [8.323, 5.61, 6.09], [3.052, 2.997, 7.255], [0.805, 4.146, 2.755], [7.994, 8.053, 7.612], [8.597, 8.029, 4.659], [2.461, 7.807, 7.005], [6.53, 6.385, 4.444], [6.389, 7.384, 9.563], [8.569, 3.09, 9.201], [8.497, 8.463, 0.03], [7.679, 3.909, 4.157], [5.199, 4.683, 3.375], [0.734, 7.343, 9.5], [6.151, 2.675, 1.801], [8.949, 2.228, 3.079], [0.615, 4.247, 10.269], [0.054, 7.728, 1.975], [5.365, 9.59, 6.706], [1.5, 9.984, 10.078], [10.275, 5.144, 8.11], [2.547, 5.469, 5.856], [8.397, 10.146, 5.956], [3.833, 8.864, 8.706], [8.491, 0.29, 8.788], [7.897, 2.134, 6.638], [2.988, 3.215, 4.098], [5.66, 4.148, 6.351], [0.132, 7.05, 6.079], [6.265, 9.669, 3.953], [7.475, 5.182, 8.456], [5.17, 6.706, 7.18], [6.408, 1.958, 9.632], [1.673, 6.334, 3.819], [4.338, 7.252, 2.761], [0.545, 1.951, 8.364], [7.639, 0.67, 1.199], [0.182, 4.172, 5.226], [5.867, 1.86, 4.317], [1.131, 9.013, 4.645], [2.781, 5.426, 8.816], [9.741, 1.617, 0.459], [5.511, 1.659, 7.147], [9.304, 5.612, 3.281], [0.024, 9.467, 7.31], [8.948, 5.996, 0.211], [0.783, 1.269, 5.856], [7.163, 7.59, 2.231], [3.912, 0.991, 10.089], [3.677, 8.201, 5.021], [5.071, 4.371, 8.911]]}}, "run_times": ["melt and quench on the learned potential PET-MAD-S 1.6 (with VASP's single points, to correct its pressure), 6 runs (102 atoms): 4,087 to 11,148 s each on 4 vCPUs (AMD EPYC, Intel Xeon).", "r²SCAN+rVV10 relaxation in VASP, 6 runs (102 atoms): 201 to 461 s each on 16 vCPUs (AMD EPYC, Intel Xeon).", "r²SCAN response to a field in VASP, 4 runs (102 atoms): 662 to 1,243 s each on 16 vCPUs (AMD EPYC).", "r²SCAN+rVV10 force constants in VASP, 4 runs (102 atoms): 458 to 693 s each on 16 vCPUs (AMD EPYC, Intel Xeon).", "r²SCAN+rVV10 elastic constants in VASP, 6 runs (102 atoms): 647 to 1,034 s each on 16 vCPUs (AMD EPYC, Intel Xeon).", "HSE06 levels in VASP, 4 runs (102 atoms): 118 to 156 s each on 16 vCPUs (AMD EPYC).", "r²SCAN optical spectrum in VASP, 4 runs (102 atoms): 335 to 755 s each on 16 vCPUs (AMD EPYC, Intel Xeon)."]}